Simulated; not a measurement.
{"step": "SiHCl3* → SiCl3* + H*", "face": "ZrSi₂(021)", "about": "Part of a network of reactions for the thermal atomic layer deposition of ZrSi2 on itself. The slab was cut from the crystal at rev-vdW-DF2's lattice (a = 3.698, b = 14.789, c = 3.674 Å), and is 8.9 Å thick, with its lowest 56% of atoms held and Si outermost. In rev-vdW-DF2 it had the lowest surface energy, by only 2.8%, of 36 endings of 9 low-index faces that aren't polar, each in its smallest cell, at chemical potentials midway between those of the film's equilibria with its two neighbouring solids. In rev-vdW-DF2's tests of this slab with Cl, CO and an adatom, a finer k-mesh than the energies' moved an energy of adsorption by up to 0.02 eV (1.3%), a wider cell (where the site was the same) by 0.03 eV (2.3%), and more held layers by 0.10 eV (7.1%), where the percentages are of those energies' mean size. By rev-vdW-DF2's static energies this ending would take up more Si even at the film's Si-poor limit, so a lone fragment here binds to a face that would probably be partly covered.", "method": "Plane-wave PAW DFT in our DFT code. rev-vdW-DF2 made the structures and vibrations, from starts that learned potentials proposed, and r²SCAN+rVV10, optB88-vdW and RPBE are single points on those structures. optB88-vdW is close kin to rev-vdW-DF2, so their agreement shows little, and RPBE has no dispersion, so it binds large fragments too weakly. A star marks what is adsorbed. Each fragment is alone in its cell on a clean face, where a film that grows is crowded and rough. Energies are electronic, with no zero-point energy unless they say so. The slab is Zr18Si36, with its lowest 30 atoms held, in a cell of 0.92 nm² by 25 Å, with a dipole correction. Its k-mesh is 2×2 shifted for structures and 3×3 for energies, which are extrapolated from a Gaussian smearing of 0.2 eV. Each energy had a search for lower electronic states. rev-vdW-DF2's also tested for a magnet, and the other methods have spin only where it found one. Wavenumbers are with the slab held still, so by the reduced mass the stretch of a bond to one of its atoms is too low, by up to about half where that atom is much the lighter. Reactants and products are each at their lowest found, and apart, from runs that aren't among those timed here. For a metal complex that any cycle doses, a whole silane, H2, O2, O3 and N2O, that is only among the forms in which it lands from the gas. Free molecules and solids were relaxed in rev-vdW-DF2 too, in cells and meshes of their own, and each method has one cutoff for them and the slab. Atoms count as bonded within 1.22 times the sum of their covalent radii plus 0.1 Å, and hollows of different stacking aren't told apart.", "search": "The learned potential PET-MAD began 18 scans and 40 guesses with the bonds half made, and refined the lowest, which it also tried at 24 other places. Another learned potential climbed from 32 copies of the lowest tops. DFT tried 4 of the lowest paths, and a lower one may exist. Moves between sites and conformers are taken to be faster than the step. One calculator jumped between all these structures, which is the likely cause of any warning on its trajectory's energy.", "known_errors": ["Against 15 barriers of small molecules on Ru, Rh, Ir and NiAl, derived from measurements (three are those of functionals that match molecular beams, one of them RPBE), the mean absolute error was 0.41 eV (46% of the mean size) in rev-vdW-DF2, 0.50 (55%) in r²SCAN+rVV10, 0.35 (39%) in optB88-vdW and 0.16 (18%) in RPBE. On average rev-vdW-DF2 put the 7 from the gas 0.56 eV (77%) too low, the 5 splittings on the surface 0.29 eV (31%) too low and the 3 recombinations 0.28 eV (22%) too high. In rev-vdW-DF2, 29 differences between them of over 0.2 eV (0.87 on average) were 58% off, and 86% had the right sign. So rev-vdW-DF2 missed our pass mark (0.2 eV and 25%, with differences under 50% off and 85% right in sign). RPBE met it. Trends between faces are barely tested. No measured case had a halogen, a precursor or a large ligand, or was on Mo or a silicide.", "A random 162 steps were searched again on PET-MAD alone, about three times as hard and from another seed. In rev-vdW-DF2 its top was over 0.1 eV lower (about 14% of a typical barrier) in 24, and that much higher in 11. Only 10 of the lower ones were converged saddles that lead to the products, and those were at most 0.5 eV lower.", "As a test of the program alone, VASP made r²SCAN+rVV10 single points on the same structures for 1099 steps of smaller fragments without spin. Its barriers differed from our DFT code's by a mean 0.004 eV (0.6% of their mean size), and by at most 0.03."], "outcome": "The top is a saddle that was converged on DFT's forces, with a negative curvature along its mode. DFT relaxations from its two sides gave the structures before and after it. Those could stop at 0.05 eV/Å, so either may be a shelf and no true minimum.", "top_above_the_reactants_eV": {"rev-vdW-DF2": 0.14, "r²SCAN+rVV10": 0.2, "optB88-vdW": 0.2, "RPBE": 0.38, "range": "0.24 eV, 104% of their mean size (0.06 eV without RPBE)"}, "top_above_the_free_molecule_eV": {"rev-vdW-DF2": -0.25, "r²SCAN+rVV10": -0.19, "optB88-vdW": -0.26, "RPBE": 0.68, "range": "0.94 eV, 272% of their mean size (0.07 eV without RPBE)", "signs": "differ, but only by RPBE's"}, "reaction_energy_eV": {"rev-vdW-DF2": -1.28, "r²SCAN+rVV10": -1.43, "optB88-vdW": -1.21, "RPBE": -0.96, "range": "0.47 eV, 39% of their mean size (0.22 eV without RPBE)", "signs": "agree"}, "rates": {"about": "By transition-state theory, at kT/h over the highest in free energy of the top and the two sides, with no tunnelling, diffusion or count of equivalent paths. Where two fragments meet, a constant is per site, and is to be multiplied by both coverages. The adsorbate's atoms vibrate harmonically on a rigid slab, with imaginary modes and those under 50 cm⁻¹ raised to that, which understates the entropy of what is loosely bound.", "°C": [200, 300, 400], "forward": {"rev-vdW-DF2_zero_point_change_to_the_top_eV": -0.03, "rev-vdW-DF2_prefactor_over_the_top_at_300_°C_per_s": "7.5e+11", "log10_rate_constant_per_s": {"rev-vdW-DF2": [10.7, 10.9, 11.1], "r²SCAN+rVV10": [10.1, 10.4, 10.6], "optB88-vdW": [10.0, 10.4, 10.6], "RPBE": [8.1, 8.8, 9.3], "range": [2.6, 2.1, 1.8], "range_without_RPBE": [0.7, 0.5, 0.5]}}, "backward": {"rev-vdW-DF2_zero_point_change_to_the_top_eV": 0.0, "rev-vdW-DF2_prefactor_over_the_top_at_300_°C_per_s": "3.4e+12", "log10_rate_constant_per_s": {"rev-vdW-DF2": [-2.6, 0.0, 1.9], "r²SCAN+rVV10": [-4.8, -1.8, 0.3], "optB88-vdW": [-2.5, 0.1, 2.0], "RPBE": [-1.7, 0.8, 2.5], "range": [3.1, 2.6, 2.2], "range_without_RPBE": [2.3, 1.9, 1.7]}}, "from_the_gas": {"about": "Of an ideal gas that is trapped at every collision, and then either leaves or takes this step, on 15 sites a nm².", "collisions_per_site_and_s_at_10_Pa": [6900.0, 6300.0, 5800.0], "log10_chance_per_collision": {"rev-vdW-DF2": [-1.6, -1.9, -2.1], "r²SCAN+rVV10": [-2.2, -2.4, -2.5], "optB88-vdW": [-1.4, -1.8, -2.0], "RPBE": [-11.4, -10.0, -9.0], "range": [10.0, 8.2, 7.0], "range_without_RPBE": [0.8, 0.6, 0.5]}}}, "in_rev-vdW-DF2": {"apart": {"SiHCl3*": "H to 1 Zr", "SiCl3*": "Si to 1 Si; Cl to 1 Zr", "H*": "H to 1 Si and 1 Zr"}, "along_the_path": {"before": {"eV_against_the_top_on_the_structures_mesh": -0.13, "parting_Si2–H3_Å": 1.49, "bonded": "H to 1 Zr"}, "top": {"eV_against_the_top_on_the_structures_mesh": 0.0, "parting_Si2–H3_Å": 1.6, "bonded": "Si to 1 Zr; H to 1 Zr"}, "after": {"eV_against_the_top_on_the_structures_mesh": -0.22, "parting_Si2–H3_Å": 2.71, "bonded": "Si to 1 Zr; H to 1 Si and 2 Zr"}}, "at_the_top": {"bonds_to_the_slab_Å": {"Si2–Zr(s)": [3.05], "H3–Zr(s)": [1.99]}, "own_bonds_Å": {"Cl1–Si2": 2.07, "Si2–H3": 1.6, "Si2–Cl4": 2.06, "Si2–Cl5": 2.09}, "bader_charge_e": -0.36, "bader_charges_e": {"Cl1": -0.73, "Si2": 2.46, "H3": -0.62, "Cl4": -0.74, "Cl5": -0.73}, "work_function_eV": {"clean": 4.95, "with_it": 5.34}, "d_band_centre_of_the_bonded_atoms_when_clean_eV": 1.31, "largest_move_of_a_slab_atom_Å": 0.07, "wavenumbers_cm-1": "64i 23 29 38 88 102 158 175 207 387 479 530 556 969 1618", "structure_Å": "Cl1 0.00 0.00 2.37; Si2 0.19 2.02 1.95; H3 -0.19 3.12 0.84; Cl4 2.03 2.66 2.63; Cl5 -1.20 2.88 3.24; Zr(s) -0.34 2.44 -1.02"}}, "notes": ["SiHCl3* is taken as it lands from the gas, with no full bond from its Si to the slab. A form with one may be much lower, and may be the one in which it lands on another face.", "In RPBE the reactant lies above the free molecule at this structure, so that method's rates here mean little."], "run_times": ["a search for a fragment's poses with the learned potential PET-MAD (59 atoms): 210 s on 16 vCPUs (AMD EPYC).", "a search for a step's saddles with the learned potential PET-MAD (59 atoms): 1,279 s on 16 vCPUs (Intel Xeon).", "rev-vdW-DF2 search for a saddle and its ends in our DFT code, with the learned potential PET-MAD choosing the steps, 2 runs (59 atoms): 168 to 380 s each on 16 vCPUs (AMD EPYC).", "rev-vdW-DF2 relaxation of a slab in our DFT code (54 atoms): 18 s on 16 vCPUs (AMD EPYC).", "rev-vdW-DF2 single point on a slab in our DFT code, with a search for lower electronic states, 3 runs (54 to 59 atoms): 11 to 373 s each on 16 vCPUs (AMD EPYC, Intel Xeon).", "r²SCAN+rVV10 single point on a slab in our DFT code, with a search for lower electronic states, 2 runs (54 to 59 atoms): 105 to 122 s each on 16 vCPUs (AMD EPYC, Intel Xeon).", "optB88-vdW single point on a slab in our DFT code, with a search for lower electronic states, 2 runs (54 to 59 atoms): 35 to 50 s each on 16 vCPUs (Intel Xeon).", "RPBE single point on a slab in our DFT code, with a search for lower electronic states, 2 runs (54 to 59 atoms): 16 s each on 16 vCPUs (AMD EPYC).", "searches for saddles and their ends with a learned potential, and not DFT (59 atoms): 12 s on one shared H100.", "rev-vdW-DF2 force constants of an adsorbate by finite differences in our DFT code (59 atoms): 249 s on 16 vCPUs (AMD EPYC)."]}